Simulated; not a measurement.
{"formula": "Ba4ErRu3O12", "space_group": "Cm", "property": "electric field gradients and quadrupole couplings", "method": {"name": "r²SCAN", "program": "our DFT code", "known_error": "In our tests on 74 crystals, none a known magnet or with a U, 83 quadrupole couplings lay typically 10% from the measured ones, but small ones can be far off, and in four salts with nearly degenerate d orbitals Fe's Mössbauer splittings were mostly 1.6 to 3 times too large."}, "notes": ["The gradients are for atoms at rest. Vzz is the tensor's principal value of largest size. A coupling is the size of eQVzz/h, for the isotope's tabulated quadrupole moment Q (Stone, IAEA, INDC(NDS)-0833, 2021). A site's number counts its element's sites in the structure's order.", "The gradients are those of the magnetic state, whose order, uneven filling of the orbitals or slight distortion can give a site a gradient or an asymmetry that the structure's symmetry forbids. Where it makes a site's atoms differ, the largest is given. An NQR line leaves out the hyperfine field of that order, which would split it.", "Any hyperfine field from the 4f moments of Er is left out.", "The remaining notes are on the crystal's structure and ground state.", "The crystal's structure is within 0.1 Å of space group C2/m.", "Er is calculated as trivalent, with its 4f electrons held in the core, so their moment and levels are left out. Its PAW file is pslibrary's, regenerated with an added f projector that was set by agreement with VASP.", "r²SCAN can choose the wrong magnetic order, or give one to a crystal that really has none."], "caution": "The crystal's structure or ground state is in some doubt; see the notes after the results.", "values": {"sites": {"Ba1": {"Vzz_1e21_V_per_m2": 1.0, "asymmetry": 0.24, "isotope": "137Ba", "quadrupole_coupling_size_MHz": 5.73, "highest_NQR_line_MHz": 2.9}, "Ba2": {"Vzz_1e21_V_per_m2": 4.18, "asymmetry": 0.06, "isotope": "137Ba", "quadrupole_coupling_size_MHz": 23.8, "highest_NQR_line_MHz": 11.9}, "Ba3": {"Vzz_1e21_V_per_m2": 4.28, "asymmetry": 0.01, "isotope": "137Ba", "quadrupole_coupling_size_MHz": 24.4, "highest_NQR_line_MHz": 12.2}, "Ba4": {"Vzz_1e21_V_per_m2": 1.13, "asymmetry": 0.39, "isotope": "137Ba", "quadrupole_coupling_size_MHz": 6.44, "highest_NQR_line_MHz": 3.3}, "Er": {"Vzz_1e21_V_per_m2": null}, "Ru1": {"Vzz_1e21_V_per_m2": -7.35, "asymmetry": 0.23, "isotope": "101Ru", "quadrupole_coupling_size_MHz": 81.8, "highest_NQR_line_MHz": 24.3}, "Ru2": {"Vzz_1e21_V_per_m2": 16.5, "asymmetry": 0.09, "isotope": "101Ru", "quadrupole_coupling_size_MHz": 184, "highest_NQR_line_MHz": 55.1}, "Ru3": {"Vzz_1e21_V_per_m2": -5.8, "asymmetry": 0.02, "isotope": "101Ru", "quadrupole_coupling_size_MHz": 64.5, "highest_NQR_line_MHz": 19.3}, "O1": {"Vzz_1e21_V_per_m2": 5.59, "asymmetry": 0.32, "Vzz_axis": "towards a neighbouring Ru", "isotope": "17O", "quadrupole_coupling_size_MHz": 3.46, "highest_NQR_line_MHz": 1.02}, "O2": {"Vzz_1e21_V_per_m2": 5.41, "asymmetry": 0.22, "Vzz_axis": "towards a neighbouring Ru", "isotope": "17O", "quadrupole_coupling_size_MHz": 3.35, "highest_NQR_line_MHz": 0.995}, "O3": {"Vzz_1e21_V_per_m2": -6.62, "asymmetry": 0.05, "Vzz_axis": "along b", "isotope": "17O", "quadrupole_coupling_size_MHz": 4.1, "highest_NQR_line_MHz": 1.23}, "O4": {"Vzz_1e21_V_per_m2": -6.43, "asymmetry": 0.08, "Vzz_axis": "along b", "isotope": "17O", "quadrupole_coupling_size_MHz": 3.98, "highest_NQR_line_MHz": 1.19}, "O5": {"Vzz_1e21_V_per_m2": -5.16, "asymmetry": 0.04, "Vzz_axis": "at 89° to its shortest bond (to Ru)", "isotope": "17O", "quadrupole_coupling_size_MHz": 3.19, "highest_NQR_line_MHz": 0.957}, "O6": {"Vzz_1e21_V_per_m2": 5.66, "asymmetry": 0.38, "Vzz_axis": "towards a neighbouring Ru", "isotope": "17O", "quadrupole_coupling_size_MHz": 3.5, "highest_NQR_line_MHz": 1.02}, "O7": {"Vzz_1e21_V_per_m2": 5.51, "asymmetry": 0.34, "Vzz_axis": "towards a neighbouring Ru", "isotope": "17O", "quadrupole_coupling_size_MHz": 3.41, "highest_NQR_line_MHz": 1.0}, "O8": {"Vzz_1e21_V_per_m2": -4.9, "asymmetry": 0.07, "Vzz_axis": "at 88° to its shortest bond (to Ru)", "isotope": "17O", "quadrupole_coupling_size_MHz": 3.03, "highest_NQR_line_MHz": 0.909}}}, "structure": {"cell": {"a": 10.201, "b": 5.865, "c": 10.196, "beta": 108.93}, "sites": [["Ba", "2a", 0, 0, 0], ["Ba", "2a", 0.1566, 0, 0.4639], ["Ba", "2a", 0.414, 0, 0.2439], ["Ba", "2a", 0.5737, 0, 0.7112], ["Er", "2a", 0.2865, 0, 0.8553], ["Ru", "2a", 0.6971, 0, 0.0945], ["Ru", "2a", 0.7857, 0, 0.3538], ["Ru", "2a", 0.876, 0, 0.6158], ["O", "2a", 0.0717, 0, 0.7168], ["O", "2a", 0.5009, 0, 0.9944], ["O", "2a", 0.6767, 0, 0.4904], ["O", "2a", 0.8966, 0, 0.2194], ["O", "4b", 0.1664, 0.2639, 0.2295], ["O", "4b", 0.2341, 0.2632, 0.9808], ["O", "4b", 0.339, 0.263, 0.7287], ["O", "4b", 0.4078, 0.2695, 0.4801]], "relaxed_in": "r²SCAN", "starting_structure": "a calculated one from the Materials Project"}, "ground_state": {"method": "r²SCAN", "program": "our DFT code", "energy_above_hull_meV_per_atom": 5, "magnetic_order_without_4f_moments": "antiferromagnetic", "kind_of_order_is_decided_in_this_method": false}, "notes_on_the_results": {"notes": ["In 10²¹ V/m², Vzz comes out as +0.93 (asymmetry 0.60) at Er. That isn't given as a value, since the 4f electrons are frozen as a round shell, which leaves out their own gradient.", "By Löwdin's projections, O3's p orbital along the axis of Vzz holds 1.74 electrons, and the two across it 1.59 each on average; O4's p orbital along the axis of Vzz holds 1.74 electrons, and the two across it 1.59 each on average; O6's p orbital along the axis of Vzz holds 1.54 electrons, and the two across it 1.70 each on average. These counts move charge from anions to cations, so they compare only between sites with like neighbours, and to about 0.03 electron. In our tests an imbalance of under 0.2 electron followed the gradient poorly.", "The remaining notes are on the crystal's structure and ground state.", "The crystal's relaxation began in space group R-3m with 20 atoms in the primitive cell, and didn't keep that symmetry.", "The magnetic order is undecided, since the states that were compared may fill their orbitals differently.", "Without a U, the gap in r²SCAN of a compound with moments on an open d shell can be several times too narrow.", "The ground state leaves out spin–orbit coupling, which is strong on Ru, and can change or remove the moments, and with them the order and any gap."]}, "run_times": {"this_property": ["Our DFT code, r²SCAN single point with electric field gradients (40 atoms, 80 k-points, spin-polarised): 2.8 min on 16 vCPUs (AMD EPYC).", "Our DFT code, r²SCAN single point (40 atoms, 80 k-points, spin-polarised): 3.2 min on 16 vCPUs (AMD EPYC).", "Together these used 97 vCPU-minutes."]}}